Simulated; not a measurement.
{"formula": "Cs2TiCl6", "space_group": "Fm-3m", "property": "relaxed structure and formation energy", "method": {"name": "r²SCAN+rVV10", "program": "dft", "known_error": "On compounds with a large volume per atom in our tests, it missed measured formation enthalpies by 0.06 eV per atom and volumes by 1.7% on average. Its competing phases and elements may have used one too. Put on one zero, their energies agreed within 0.13 meV per atom in nine of ten, but about one magnetic run in fifty ended in another state."}, "notes": ["A learned potential took the relaxation's first steps, and DFT finished it. No distortion of lower symmetry was looked for, except any that an order of spins or orbitals brings, so the crystal may be unstable against one.", "The hull is built from a list of measured and predicted phases of these elements, in the same method. Most of those were relaxed by a learned potential and then loosely by DFT, which in a few left the potential's cell as it was.", "In our tests the cohesive energies of 22 transition metals missed by 0.4 eV per atom on average, and a compound carries its elements' errors in proportion.", "The formation energy is relative to bcc Cs, ω-Ti (lower in r²SCAN+rVV10 than its usual form) and Cl₂ molecules.", "Our list of phases has no other structure of this formula, so none was compared.", "The gap of a halide in r²SCAN+rVV10 is typically 25 to 35% too narrow, by our tests."], "values": {"formation_energy_eV_per_atom": -2.236, "energy_above_hull_meV_per_atom": 0, "cohesive_energy_eV_per_atom": 3.83, "band_gap_eV": 2.52, "gap_is_direct": false, "least_direct_gap_eV": 2.54, "density_g_per_cm3": 3.34, "volume_Å3_per_atom": 29.04, "magnetic_order": "none", "dimensions_of_bonding": 3, "is_polar": false, "nearest_neighbours_Å": {"Ti–Cl": 2.35, "Cs–Cl": 3.59}, "neighbours": {"Cs": "12 Cl at 3.59 Å [CsCl₁₂ cuboctahedron]", "Ti": "6 Cl at 2.35 Å [TiCl₆ octahedron]", "Cl": "1 Ti at 2.35 Å and 4 Cs at 3.59 Å"}, "lowest_mixture_of_other_formulas": [{"formula": "Cs3TiCl7", "space_group": "P4/mbm", "share_of_atoms": 0.815, "formation_energy_eV_per_atom": -2.223, "structure_is_from": "Alexandria"}, {"formula": "TiCl4", "space_group": "C2/c", "share_of_atoms": 0.185, "formation_energy_eV_per_atom": -1.897, "structure_is_by_analogy": true}], "energy_above_that_mixture_meV_per_atom": -73}, "measured": ["Measured at an unlisted temperature: a = 10.219 Å (Zeitschrift für Kristallographie 90, 341, 1935; COD 1010194). Cells that old were often given in kX units, and so may be 0.2% too short. The relaxed volume is 2.0% smaller. In the measured cell, the relaxed fractional coordinates put every atom within 0.02 Å of its measured place.", "Measured: density 3.28 g/cm³ (298 K).", "Measured: formation enthalpy -2.069 eV/atom.", "Measured: formation enthalpy -1797 kJ/mol.", "Measured: formation enthalpy -1797 kJ/mol, or -2.069 eV/atom.", "Measured on Cs2TiCl6 (Fm-3m): optical gap 2.54 eV (film, optical absorption onset).", "Measured: volume 29.64 Å³/atom (diffraction)."], "structure": {"cell": {"a": 10.149}, "sites": [["Cs", "8c", 0.25, 0.25, 0.25], ["Ti", "4a", 0, 0, 0], ["Cl", "24e", 0.2318, 0, 0]], "relaxed_in": "r²SCAN+rVV10", "before_relaxation": {"source": "a measured one from the Crystallography Open Database", "space_group": "Fm-3m", "cell": {"a": 10.219}, "sites": [["Cs", "8c", 0.25, 0.25, 0.25], ["Ti", "4a", 0, 0, 0], ["Cl", "24e", 0.23, 0, 0]]}}, "notes_on_the_results": {"notes": ["The TiCl₄ in the mixture lies 12 meV per atom below a measured form, which is in space group P2_1/c (COD 2201249).", "The relaxed crystal is itself among the listed phases, one from the Materials Project, and the Materials Project or the COD lists a sample in its space group.", "No moments survive from a start with parallel spins.", "The band gap is indirect, from Γ to X. The least direct gap lies at X."]}, "run_times": {"relaxation_and_ground_state": ["r²SCAN+rVV10 single point, 2 runs (9 atoms): 8 s (4×4×4 k-mesh, spin-polarised) and 8 s (6×6×6 k-mesh) on 4 vCPUs (AMD EPYC).", "r²SCAN+rVV10 relaxation (9 atoms, 4×4×4 k-mesh, 6 steps): 9 s on 4 vCPUs (AMD EPYC).", "r²SCAN+rVV10 single point with band energies, 2 runs (9 atoms, 4×4×4 k-mesh): 7 s (bands at 20 k-points) and 7 s (bands at 5 k-points) on 4 vCPUs (AMD EPYC).", "Together these used 2.6 vCPU-minutes."]}}